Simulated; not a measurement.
{"formula": "C12H13NO3S", "space_group": "P2_1", "property": "band gap", "method": {"name": "HSE06, without phonons or spin–orbit coupling, but for the values that name the coupling", "program": "dft", "known_error": "In our tests on crystals of molecules or rare-gas atoms, HSE06's gap was 2 to 4.6 eV narrower than our G₀W₀'s and 3.8 narrower than one measured band gap, though 0.3 above one edge of absorption."}, "notes": ["Coordinates of k are in the reciprocal axes of the conventional cell."], "values": {"band_gap_eV": 4.88, "gap_type": "direct", "valence_top_at": "zone-boundary point k = (0.5, 0.5, −0.5)", "conduction_bottom_at": "zone-boundary point k = (0.5, 0.5, −0.5)", "least_direct_gap_eV": 4.88, "band_gap_with_spin_orbit_eV": 4.88}, "structure": {"cell": {"a": 5.144, "b": 5.63, "c": 20.385, "beta": 93.77}, "sites": [["C", "2a", 0.0386, 0.0097, 0.3067], ["C", "2a", 0.0855, 0.2947, 0.395], ["C", "2a", 0.0957, 0.6683, 0.571], ["C", "2a", 0.154, 0.214, 0.334], ["C", "2a", 0.1546, 0.7784, 0.0857], ["C", "2a", 0.1423, 0.3861, 0.6593], ["C", "2a", 0.2026, 0.5, 0.2282], ["C", "2a", 0.2121, 0.4628, 0.5976], ["C", "2a", 0.3308, 0.4082, 0.1152], ["C", "2a", 0.3632, 0.5886, 0.1733], ["C", "2a", 0.4103, 0.3256, 0.5624], ["C", "2a", 0.4156, 0.8037, 0.9049], ["H", "2a", 0.0898, 0.95, 0.2587], ["H", "2a", 0.1187, 0.4956, 0.0216], ["H", "2a", 0.1728, 0.4556, 0.4157], ["H", "2a", 0.1463, 0.7312, 0.5231], ["H", "2a", 0.1992, 0.2644, 0.1272], ["H", "2a", 0.2289, 0.226, 0.6807], ["H", "2a", 0.3227, 0.6993, 0.8648], ["H", "2a", 0.2818, 0.9433, 0.9183], ["H", "2a", 0.3636, 0.1362, 0.5619], ["H", "2a", 0.4211, 0.3854, 0.5118], ["H", "2a", 0.3963, 0.8454, 0.4124], ["H", "2a", 0.4329, 0.1149, 0.8101], ["H", "2a", 0.4524, 0.6859, 0.947], ["O", "2a", 0.0418, 0.9419, 0.0567], ["O", "2a", 0.0321, 0.0137, 0.7743], ["O", "2a", 0.2571, 0.8088, 0.1488], ["N", "2a", 0.2027, 0.5586, 0.0652], ["S", "2a", 0.3979, 0.3582, 0.2915]], "relaxed_in": "r²SCAN+rVV10", "starting_structure": "a measured one from the Crystallography Open Database"}, "ground_state": {"method": "r²SCAN+rVV10", "program": "dft", "energy_above_hull_meV_per_atom": 178, "band_gap_eV": 3.89, "magnetic_order": "none"}, "notes_on_the_results": {"notes": ["The valence bands are as high at the zone-boundary point k = (0.5, 0.5, 0), to within 0.01 eV.", "Spin–orbit coupling doesn't change the gap in r²SCAN on this structure, and so is taken not to change HSE06's."]}, "run_times": {"this_property": ["HSE06 single point with band energies (60 atoms, 12 k-points, bands at 6 k-points): 63 s on 16 vCPUs (Intel Xeon).", "r²SCAN single point, 2 runs (60 atoms): 16 s (16 k-points) and 25 s (84 k-points) on 16 vCPUs.", "r²SCAN single point with band energies, 2 runs (60 atoms, 16 k-points): 16 s (bands at 44 k-points) and 57 s (bands at 63 k-points) on 16 vCPUs.", "r²SCAN+SOC single point with band energies (60 atoms, 16 k-points, with a search for the band edges over many further k-points): 2.3 min on 16 vCPUs (Intel Xeon).", "Together these used 83 vCPU-minutes.", "Of these, the runs added for a study of the band edges with spin–orbit coupling (methods run: r²SCAN, r²SCAN+SOC) used 67 vCPU-minutes.", "A calculation may also rest on runs that weren't added for it."]}}